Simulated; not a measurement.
{"formula": "InSbS3", "space_group": "C2/m", "property": "dielectric response", "method": {"name": "r²SCAN perturbation theory for the field, and r²SCAN+rVV10 finite displacements for the vibrations, at 0 K", "program": "dft", "known_error": "In our tests against measurements, in r²SCAN, electronic permittivities of main-group and closed-shell compounds were typically 4% too high (65 crystals)."}, "notes": ["In our tests on crystals that have gaps under 1.5 eV and no Pb or Bi, the electronic permittivity was up to 40% off.", "The indices and the reflectance, at normal incidence, hold well below the gap and above the vibrations, and the polarisability is by Clausius and Mossotti's relation. A single permittivity is a mean over directions, and the single index and the reflectance follow from the mean electronic permittivity. The principal indices are listed lowest first, and the birefringence is their spread.", "Tensors have x along a and y in the plane of a and b, and a Born tensor is that of the atom at its site's listed position, with a row for each direction of the field. An element's sites are numbered in the structure's order.", "The listed frequencies are harmonic, at Γ and transverse, with each degenerate set given once, and a negative one is imaginary. Stability away from Γ wasn't calculated.", "The values leave out spin–orbit coupling.", "The remaining notes are on the crystal's structure and ground state.", "The gap in r²SCAN+rVV10 is typically 20 to 30% too narrow, by our tests."], "caution": "The crystal's structure or ground state is in some doubt; see the notes after the results.", "values": {"static_permittivity": null, "electronic_permittivity": 8.26, "ionic_permittivity": null, "refractive_index": 2.87, "principal_refractive_indices": [2.497, 2.992, 3.096], "birefringence": 0.599, "reflectance_below_the_gap": 0.234, "electronic_polarisability_Å3_per_formula_unit": 20.6, "static_permittivity_tensor": null, "electronic_permittivity_tensor": [[6.45, 0, -0.74], [0, 9.59, 0], [-0.74, 0, 8.74]], "born_charges_e": [{"site": "In", "mean": 3.1, "tensor": [[2.19, 0, -0.42], [0, 2.45, 0], [0.01, 0, 4.65]]}, {"site": "Sb", "mean": 4.03, "tensor": [[2.3, 0, -0.41], [0, 6.84, 0], [-0.56, 0, 2.94]]}, {"site": "S1", "mean": -2.76, "tensor": [[-2.53, 0, 0.66], [0, -3.08, 0], [0.51, 0, -2.66]]}, {"site": "S2", "mean": -2.53, "tensor": [[-1.17, 0, 0.35], [0, -4.06, 0], [0.56, 0, -2.36]]}, {"site": "S3", "mean": -1.84, "tensor": [[-0.8, 0, -0.17], [0, -2.15, 0], [-0.52, 0, -2.57]]}], "infrared_active_frequencies_cm-1": [51, 75, 110, 148, 179, 203, 210, 249, 260, 277, 289, 308], "permittivity_that_each_adds": null, "other_optical_frequencies_cm-1": [-22, 48, 52, 70, 84, 96, 133, 192, 206, 240, 251, 256, 296, 307, 320], "highest_polar_longitudinal_frequency_cm-1": 324}, "structure": {"cell": {"a": 18.943, "b": 3.984, "c": 6.471, "beta": 93.37}, "sites": [["In", "4i", 0.1053, 0, 0.0679], ["Sb", "4i", 0.4043, 0, 0.4342], ["S", "4i", 0.0165, 0, 0.7559], ["S", "4i", 0.1734, 0, 0.4185], ["S", "4i", 0.3317, 0, 0.0951]], "relaxed_in": "r²SCAN+rVV10", "starting_structure": "a calculated one from the Alexandria database"}, "ground_state": {"method": "r²SCAN+rVV10", "program": "dft", "energy_above_hull_meV_per_atom": 99, "magnetic_order": "none"}, "notes_on_the_results": {"notes": ["Light that passes straight through the layers has indices of 2.960 and 3.096, which differ by 0.137.", "The static permittivity is too unsure to count as a result. A vibration at Γ is imaginary, at 22i cm⁻¹, so in r²SCAN+rVV10 the crystal would distort, unless zero-point motion or heat holds it. The ions' response holds only at a minimum. Moving the atoms along the vibration at 22i cm⁻¹ would lower the space group to P-1. As calculated, the static permittivity would be 111 along b, and from 7.85 to 17.8 in the plane of a and c, with a mean of 45.5.", "The lowest optical vibration's kinetic energy is 82% Sb and 14% In, and the highest one's 87% S.", "The structure's symmetry forbids piezoelectricity.", "The remaining notes are on the crystal's structure and ground state.", "The crystal lies 99 meV per atom above another structure of this formula, one from the Materials Project in space group Pnma."]}, "run_times": {"this_property": ["r²SCAN+rVV10 finite-difference Γ-point phonons with their ground state (10 atoms, 60 k-points): 35 s on 16 vCPUs (AMD EPYC).", "r²SCAN DFPT permittivity and Born charges with their ground state (10 atoms, 60 k-points, further k-points of its own for the field's response): 17 s on 16 vCPUs (AMD EPYC).", "Together these used 14 vCPU-minutes."]}}